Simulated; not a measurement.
{"formula": "Y2GeI2", "space_group": "R-3m", "property": "spin–orbit splittings at the band edges", "method": {"name": "r²SCAN with spin–orbit coupling", "program": "dft", "known_error": "In our tests on 11 semiconductors with no atom heavier than tellurium, r²SCAN's split-off energies were typically 5% under the measured ones (in Carrier and Wei, arXiv:cond-mat/0403409), while its gaps are usually too narrow, and its spin splittings have had only one test against measurement (Sakano et al., arXiv:1205.3005)."}, "notes": ["The bands, and so the gap, were made self-consistent with spin–orbit coupling, with no atom moved.", "The crystal has an inversion, which with time reversal keeps every level twofold, so no band's spins are split.", "Coordinates of k are in the reciprocal axes of the conventional cell.", "The remaining notes are on the crystal's structure and ground state.", "With spin–orbit coupling a gap in r²SCAN+rVV10 is usually too narrow, so it needn't be nearer the real one than the gap without."], "caution": "The crystal's structure or ground state is in some doubt; see the notes after the results.", "values": {"r²SCAN_gap_without_the_coupling_eV": 0.4, "r²SCAN_gap_with_the_coupling_eV": 0.29, "valence_top_at": "Γ", "conduction_bottom_at": "zone-boundary point k = (0.5, 0, 0.5)", "valence_spin_splitting_meV": 0, "valence_spin_splitting_coefficient_α_eV_Å": 0, "conduction_spin_splitting_meV": 0, "conduction_spin_splitting_coefficient_α_eV_Å": 0}, "structure": {"cell": {"a": 4.215, "c": 31.629}, "sites": [["Y", "6c", 0, 0, 0.3824], ["Ge", "3a", 0, 0, 0], ["I", "6c", 0, 0, 0.221]], "relaxed_in": "r²SCAN+rVV10", "starting_structure": "a calculated one from the Materials Project"}, "ground_state": {"method": "r²SCAN+rVV10", "program": "dft", "energy_above_hull_meV_per_atom": 0, "magnetic_order": "none"}, "notes_on_the_results": {"notes": ["Without the coupling, neither edge is a threefold level that lies clear of the other bands, so no split-off energy is given.", "The remaining notes are on the crystal's structure and ground state.", "In r²SCAN+rVV10, a gap as narrow as this crystal's is often half the real one, or less."]}, "run_times": {"this_property": ["r²SCAN single point, 2 runs (5 atoms): 5 s (64 k-points) and 9 s (338 k-points) on 4 vCPUs (Intel Xeon).", "r²SCAN single point with band energies, 2 runs (5 atoms, 169 k-points): 7 s (bands at 8 k-points) and 15 s (bands at 89 k-points) on 4 vCPUs (Intel Xeon).", "r²SCAN+SOC single point with band energies (5 atoms, 100 k-points, with a search for the band edges over many further k-points): 7 s on 16 vCPUs (Intel Xeon).", "Together these used 4.3 vCPU-minutes."]}}